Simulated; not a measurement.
{"formula": "RbCeSn2Cl8", "space_group": "C2/m", "property": "effective masses", "method": {"name": "r²SCAN+U without spin–orbit coupling or phonons, as the bare bands' conductivity masses, averaged over each edge's carriers at 300 K", "program": "The DFT code and BoltzTraP2 26.3.1"}, "notes": ["A carrier's mass is the harmonic mean over directions.", "The distance to the next band is the least at one k-point, among the states within 0.1 eV of the edge.", "A density-of-states mass is that of one band with both spins which would hold as many carriers.", "Spin–orbit coupling on its heavy atoms can change the masses markedly.", "The moments are held in their order, which a real crystal may have lost at 300 K. Another order, even of nearly the same energy, can halve or double a heavy mass.", "Values are capped at 50 mₑ. A heavier mass is only rough, and the interpolation's noise can make it far too light.", "These masses can depend strongly on the U, and with the same U two codes differed by a quarter in one of our tests. Real carriers in such a crystal may hop as small polarons, which are left out.", "Coordinates of k are in the reciprocal axes of the conventional cell.", "The remaining notes are on the crystal's structure and ground state.", "In our tests on UO₂, CeO₂ and CeF₃, the gap in r²SCAN+U was about 1 to 3 eV too narrow (against the measured gaps in Chen and Kaltsoyannis, J. Phys. Chem. C 126, 11426, 2022; Lukens et al., Chemical Science, 2023; and Itoh et al., Journal of Luminescence, 2009).", "r²SCAN+U can choose the wrong magnetic order, or give one to a crystal that really has none."], "caution": "Some of these results are doubtful; see the notes after them.", "structure": {"cell": {"a": 9.497, "b": 9.334, "c": 9.435, "beta": 94.64}, "sites": [["Rb", "2a", 0, 0, 0], ["Ce", "2c", 0, 0, 0.5], ["Sn", "4i", 0.5011, 0, 0.7499], ["Cl", "4i", 0.2977, 0, 0.5404], ["Cl", "4i", 0.3229, 0, 0.9312], ["Cl", "8j", 0.0258, 0.1981, 0.2858]], "relaxed_in": "r²SCAN+U (U = 1 eV on Ce)", "starting_structure": "a calculated one from the Alexandria database"}, "values": {"electron_mass_mₑ": 47, "electron_masses_by_direction_mₑ": {"along b": 22, "along a": "over 50", "normal to the ab plane": "over 50"}, "electron_density_of_states_mass_mₑ": 19, "effective_density_of_conduction_states_at_300_K_per_cm3": 2e+21, "conduction_bottom_at": "zone-boundary point k = (1, 0, −0.5)", "distance_to_the_next_conduction_band_of_its_spin_eV": 0.0, "distance_to_the_conduction_bottom_of_the_other_spin_eV": 0.78, "hole_mass_mₑ": "over 50", "hole_masses_by_direction_mₑ": {"at 2° from c": "over 50", "across that direction": "over 50"}, "hole_density_of_states_mass_mₑ": 20, "effective_density_of_valence_states_at_300_K_per_cm3": 2.3e+21, "valence_top_at": "Γ", "distance_to_the_next_valence_band_of_its_spin_eV": 0.78, "distance_to_the_valence_top_of_the_other_spin_eV": 0.76}, "ground_state": {"method": "r²SCAN+U", "program": "dft", "energy_above_hull_meV_per_atom": 63, "magnetic_order": "ferromagnetic", "kind_of_order_is_decided_in_this_method": false}, "notes_on_the_results": {"notes": ["Electrons, whose edge lies at the zone-boundary point k = (1, 0, −0.5): 21.9 mₑ along b, 60 along a and 550 normal to the ab plane, with a harmonic mean of 46.9. Their density-of-states mass, that of one band with both spins which would hold as many carriers as all their valleys do, is 18.5 mₑ. At the edge's own wavevector, the next band of its spin lies 0.01 eV higher. Among the states within 0.1 eV of the edge, that vertical distance falls to zero. The other spin's edge lies about 0.78 eV higher.", "The valence band comes within 0.02 eV of its top at the zone-boundary point k = (1, 0, −0.5) too.", "Holes, whose edge lies at Γ: over 100000 mₑ at 2° from c and 13000 across that direction, with a harmonic mean of 19000. Their band comes within 0.02 eV of that edge at the zone-boundary point k = (1, 0, −0.5), where the gap counts as direct. Their density-of-states mass, that of one band with both spins which would hold as many carriers as all their valleys do, is 20.1 mₑ. At the edge's own wavevector, the next band of its spin lies 0.96 eV lower. Among the states within 0.1 eV of the edge, that vertical distance falls to about 0.78 eV. The other spin's edge lies about 0.76 eV lower.", "HSE06 puts the conduction bottom at zone-boundary point k = (0.5, 0.5, 0), so the electrons' masses may differ from these.", "HSE06 puts the valence top at zone-boundary point k = (0.5, 0.5, −0.5), so the holes' masses may differ from these.", "The gap of these bands, 2.12 eV, is well under HSE06's, 4.30, so their edges may be other states than the real ones, or have other shapes.", "The conduction band may be cerium's 4f, which r²SCAN misplaces.", "A check of the slopes at some points suggests that the interpolation makes the electrons about 9% too heavy.", "The remaining notes are on the crystal's structure and ground state.", "The magnetic order is undecided, since the lowest states are too close to rank with confidence."], "on_the_method": {"known_error": "We have no test on magnets or on bands as narrow as its electrons' and holes', whose masses depend strongly on the functional and the U, and whose real carriers often hop as small polarons."}}, "run_times": {"this_property": ["r²SCAN+U single point with band energies, 4 runs (12 atoms, 96 k-points, spin-polarised): from 46 s (bands at 44 k-points) to 2.0 min (bands at 320 k-points) on 16 vCPUs (Intel Xeon), summing to 6.0 min.", "BoltzTraP2, band interpolation and Boltzmann transport (12 atoms, 4 bands, 171 irreducible k-points): 3 s on 4 vCPUs (Intel Xeon).", "Together these used 95 vCPU-minutes."]}}